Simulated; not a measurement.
{"formula": "Cu3Mo4O12", "space_group": "R-3", "property": "effective masses", "method": {"name": "r²SCAN+U without spin–orbit coupling or phonons, as the bare bands' conductivity masses, averaged over each edge's carriers at 300 K", "program": "The DFT code and BoltzTraP2 26.3.1", "known_error": "We have no test on magnets, whose masses depend strongly on the functional and the U."}, "notes": ["A carrier's mass is the harmonic mean over directions.", "The distance to the next band is the least at one k-point, among the states within 0.1 eV of the edge.", "A density-of-states mass is that of one band with both spins which would hold as many carriers.", "The moments are held in their order, which a real crystal may have lost at 300 K. Another order, even of nearly the same energy, can halve or double a heavy mass.", "These masses can depend strongly on the U, and with the same U two codes differed by a quarter in one of our tests. Real carriers in such a crystal may hop as small polarons, which are left out.", "Coordinates of k are in the reciprocal axes of the conventional cell.", "The remaining notes are on the crystal's structure and ground state.", "r²SCAN binds monovalent Cu in oxides too weakly against divalent Cu and the metal, by about 0.1 eV for each Cu atom in our test against measurement. So it makes Cu₂O unstable against CuO and Cu, though the real one is stable.", "The gap in r²SCAN+U may be too narrow, but a U on Mo or W can also open a gap in a crystal that is really a metal.", "r²SCAN+U can choose the wrong magnetic order, or give one to a crystal that really has none.", "With a U, an order of the d orbitals can distort a crystal far more than it really does."], "caution": "Some of these results are doubtful; see the notes after them.", "structure": {"cell": {"a": 10.573, "c": 6.485}, "sites": [["Cu", "9d", 0.5, 0, 0.5], ["Mo", "3a", 0, 0, 0], ["Mo", "9e", 0.5, 0, 0], ["O", "18f", 0.014, 0.1579, 0.1672], ["O", "18f", 0.0477, 0.2716, 0.5848]], "relaxed_in": "r²SCAN+U (U = 2.7 eV on Mo)", "starting_structure": "a calculated one from the Materials Project"}, "values": {"electron_mass_mₑ": 0.55, "electron_masses_by_direction_mₑ": {"in the ab plane": 0.66, "along c": 0.41}, "electron_density_of_states_mass_mₑ": 0.84, "effective_density_of_conduction_states_at_300_K_per_cm3": 1.9e+19, "conduction_bottom_at": "zone-boundary point k = (0.5, 0, 0.5)", "distance_to_the_next_conduction_band_of_its_spin_eV": 0.32, "distance_to_the_conduction_bottom_of_the_other_spin_eV": 0.83, "hole_mass_mₑ": 0.71, "hole_masses_by_direction_mₑ": {"in the ab plane": 1.8, "along c": 0.32}, "hole_density_of_states_mass_mₑ": 2.5, "effective_density_of_valence_states_at_300_K_per_cm3": 9.7e+19, "valence_top_at": "zone-boundary point k = (0.5, 0, 0.5)", "distance_to_the_next_valence_band_of_its_spin_eV": 0.0, "distance_to_the_valence_top_of_the_other_spin_eV": 0.51}, "ground_state": {"method": "r²SCAN+U", "program": "dft", "energy_above_hull_meV_per_atom": 4, "magnetic_order": "ferrimagnetic"}, "notes_on_the_results": {"notes": ["The real crystal may be a metal, without these band edges.", "The remaining notes are on the crystal's structure and ground state.", "The crystal's relaxation began in space group Im-3 with 19 atoms in the primitive cell, and didn't keep that symmetry.", "Against the structure on which the magnetic orders were first compared, the lowest one's relaxation shifts atoms by up to 0.06 Å."]}, "run_times": {"this_property": ["r²SCAN+U single point with band energies, 7 runs (19 atoms, 6×6×6 k-mesh, spin-polarised): from 17 s (bands at 1 k-point) to 1.9 min (bands at 284 k-points) on 16 vCPUs, summing to 8.7 min.", "BoltzTraP2, band interpolation and Boltzmann transport (19 atoms, 6 bands, 844 irreducible k-points): 28 s on 4 vCPUs (Intel Xeon).", "Together these used 2.4 vCPU-hours."]}}